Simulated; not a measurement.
{"formula": "LaMg2PtSn", "space_group": "I4mm", "property": "Bader charges", "method": {"name": "r²SCAN, with Bader's analysis of the density", "program": "our DFT code", "known_error": "In our tests on over 100 crystals, our DFT code's and VASP's mean charges of an element differed by 0.01 e in the median, and by about 0.3 e at most, in perchlorates, where our DFT code's match a calculation with all the electrons."}, "notes": ["A Bader charge is not an oxidation state: in a salt it's usually smaller, and in an alloy it also counts how the atoms share the space.", "Our own script averages the atoms' charges, and gives any maximum of the density on a bond between two like atoms of a non-metal or metalloid to those atoms.", "Electrons between the atoms, as in an electride, count as an atom's unless the density has a maximum there.", "The values leave out spin–orbit coupling."], "structure": {"cell": {"a": 4.412, "c": 12.284}, "sites": [["La", "2a", 0, 0, 0], ["Mg", "4b", 0, 0.5, 0.2388], ["Pt", "2a", 0, 0, 0.6139], ["Sn", "2a", 0, 0, 0.3955]], "relaxed_in": "r²SCAN", "starting_structure": "a calculated one from the Open Quantum Materials Database"}, "values": {"mean_charges_e": {"La": 1.57, "Mg": 1.49, "Pt": -2.69, "Sn": -1.85}, "mean_basin_volumes_Å3": {"La": 24.2, "Mg": 7.2, "Pt": 40.5, "Sn": 40.5}}, "ground_state": {"method": "r²SCAN", "program": "our DFT code", "energy_above_hull_meV_per_atom": 36, "magnetic_order": "none"}, "run_times": {"this_property": ["Our DFT code, r²SCAN single point with Bader charges (5 atoms, 800 k-points): 19 s on 4 vCPUs (AMD EPYC)."]}}